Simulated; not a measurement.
{"formula": "Ra2EuBiO6", "space_group": "R-3", "property": "effective masses", "method": {"name": "r²SCAN without spin–orbit coupling or phonons, as the bare bands' conductivity masses, averaged over each edge's carriers at 300 K", "program": "The DFT code and BoltzTraP2 26.3.1", "known_error": "Our tests don't cover masses that fail their checks, or that are from a gap under 0.1 eV."}, "notes": ["The remaining notes are on the crystal's structure and ground state.", "Nearly all the compounds of Ra from which the hull is built are copies of like elements' compounds, so a missing competing phase is likelier than usual.", "r²SCAN puts Eu's filled 4f levels too high, which narrows the gap of a compound of divalent Eu or closes it, and its volume can be 5% too small. It also binds trivalent Eu too weakly, by about 0.6 eV for each Eu atom beyond its usual error, in our test against measurement.", "Beside the open 4f shell of trivalent Ce, Eu or Yb, the gap in r²SCAN usually opens at the 4f levels, and was 4 to 8 times too narrow in our tests on five oxides.", "r²SCAN can choose the wrong magnetic order, or give one to a crystal that really has none."], "caution": "Some of these results are doubtful; see the notes after them.", "values": {"electron_mass_mₑ": null, "hole_mass_mₑ": null}, "structure": {"cell": {"a": 6.193, "c": 15.182}, "sites": [["Ra", "6c", 0, 0, 0.25], ["Eu", "3a", 0, 0, 0], ["Bi", "3b", 0, 0, 0.5], ["O", "18f", 0.0129, 0.4926, 0.2468]], "relaxed_in": "r²SCAN", "starting_structure": "a guess, made by putting other elements into another crystal's structure, with its cell estimated from like compounds, by learned potentials and a fit to DFT's volumes"}, "ground_state": {"method": "r²SCAN", "program": "dft", "energy_above_hull_meV_per_atom": 0, "magnetic_order": "antiferromagnetic", "kind_of_order_is_decided_in_this_method": false}, "notes_on_the_results": {"notes": ["Carrier masses, by BoltzTraP2 on the DFT code's bands in r²SCAN without spin–orbit coupling, whose gap is 0.42 eV. They are averaged over the carriers in all of a band edge's valleys at 300 K, with one relaxation time, and over magnetic domains. The figures in these notes are only a guide, and aren't given as values.", "Electrons: 4.49 mₑ in the ab plane and 3.99 along c, with a harmonic mean of 4.31. Their density-of-states mass, with all bands and valleys, is 3.06 mₑ. At the edge's own wavevector, the next band of its spin lies 2.11 eV higher. Among the states within 0.1 eV of the edge, that vertical distance falls to about 1.53 eV.", "Holes: 4.80 mₑ in the ab plane and 1.67 along c, with a harmonic mean of 2.96. Their density-of-states mass, with all bands and valleys, is 3.30 mₑ. At the edge's own wavevector, the next band of its spin lies 0.29 eV lower. Among the states within 0.1 eV of the edge, that vertical distance falls to about 0.11 eV.", "The magnetic cell is twice as large as the crystal's primitive cell. That folds the bands, so the next band can be the same one, brought from another wavevector.", "The interpolation failed our checks on a uniform k-mesh of 168 points, so these masses are from one of 1,274, with any finer points near the band edges.", "These masses aren't settled, since they fail our usual checks: the k-points miss the bottom of a valley that lies at or near a band edge.", "The remaining notes are on the crystal's structure and ground state.", "One compound that might be among its lowest competing phases, Ra₃Eu₄O₉ (structure by analogy, space group R3, with 16 atoms in its primitive cell), went uncalculated, so the energy above the hull may be too low.", "Its Eu has a moment of about 6 μB, which marks it as trivalent, or nearly so. The real trivalent ion has no moment in its ground state, since its orbital moment, which is left out here, cancels its spin. r²SCAN also puts its one empty majority-spin 4f level at or just above the Fermi level, which closes any real gap or makes it far too narrow.", "The magnetic order is undecided, since the lowest states are too close to rank with confidence.", "The gap depends on the order: in r²SCAN and on the same k-points, another state, with a net moment of 6.0 μB per formula unit, has a gap that is 0.14 eV narrower.", "A distortion to a lower symmetry shifts atoms by up to 0.08 Å, which is averaged out in the structure that is given."]}, "run_times": {"this_property": ["r²SCAN single point with band energies, 42 runs (20 atoms, 108 k-points, spin-polarised): from 9.1 min (bands at 427 k-points) to 26 min (bands at 437 k-points) on 16 vCPUs (Intel Xeon), summing to 10 h.", "BoltzTraP2, band interpolation and Boltzmann transport (20 atoms, 6 bands, 589 irreducible k-points): 11 s on 4 vCPUs (AMD EPYC).", "BoltzTraP2, band interpolation and Boltzmann transport, 2 runs (20 atoms, 6 bands): 22 s (1,583 irreducible k-points) and 2.6 min (4,930 irreducible k-points) on 32 vCPUs (AMD EPYC).", "Together these used 169 vCPU-hours."]}}